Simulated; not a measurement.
{"formula": "Sr3HfRuO7", "space_group": "I4mm", "property": "relaxed structure and formation energy", "method": {"name": "r²SCAN", "program": "dft", "known_error": "On oxides and halides in our tests, it missed measured formation enthalpies by 0.07 eV per atom and volumes by 1% on average. Its competing phases and elements may have used any of our builds. Put on one zero, their energies agreed within 0.13 meV per atom in nine of ten, but about one magnetic run in fifty ended in another state."}, "notes": ["A learned potential took the relaxation's first steps, and DFT finished it. No distortion of lower symmetry was looked for, except any that an order of spins or orbitals brings, so the crystal may be unstable against one.", "The values with spin–orbit coupling rest on a further run, with no atom moved and the spins started along c. All the others leave it out.", "The hull is built from a list of measured and predicted phases of these elements, in the same method. Most of those were relaxed by a learned potential and then loosely by DFT, which in a few left the potential's cell as it was.", "In our tests the cohesive energies of 22 transition metals missed by 0.4 eV per atom on average, and a compound carries its elements' errors in proportion.", "The states at the Fermi level are averaged over about 0.1 eV.", "A label such as Sr1 counts that element's sites, in the structure's order.", "The formation energy is relative to fcc Sr (ferromagnetic in r²SCAN, unlike the real metal; the moments lower that metal by about 8 meV per Sr atom), hcp Hf, hcp Ru and O₂ molecules.", "Our list of phases has no other structure of this formula, so none was compared.", "Without a U, r²SCAN can turn an insulating oxide or halide with moments into a metal.", "The magnetic orders were compared without spin–orbit coupling, which is strong on Ru, and can change which is lowest.", "r²SCAN can give a metal moments that are too large, or that the real one lacks, and can choose the wrong order."], "caution": "Some of these results are doubtful; see the notes after them.", "values": {"formation_energy_eV_per_atom": -2.852, "energy_above_hull_meV_per_atom": 44, "cohesive_energy_eV_per_atom": 6.01, "band_gap_eV": 0.0, "states_at_fermi_level_per_eV_per_atom": 0.22, "unenhanced_sommerfeld_coefficient_mJ_per_K2_per_mol_of_atoms": 0.52, "density_g_per_cm3": 6.5, "volume_Å3_per_atom": 13.93, "magnetic_order": "ferromagnetic", "kind_of_order_is_decided_in_this_method": false, "net_moment_μB_per_formula_unit": 2.1, "formation_energy_with_spin_orbit_eV_per_atom": -2.853, "band_gap_with_spin_orbit_eV": 0.0, "states_at_fermi_level_with_spin_orbit_per_eV_per_atom": 0.2, "dimensions_of_bonding": 3, "is_polar": true, "nearest_neighbours_Å": {"Ru–O": 1.99, "Hf–O": 2.01, "Sr–O": 2.41}, "neighbours": {"Sr1": "9 O (1 at 2.43, 4 at 2.68 and 4 at 2.86 Å)", "Sr2": "12 O (4 at 2.78, 4 at 2.85 and 4 at 2.91 Å) [SrO₁₂ cuboctahedron]", "Sr3": "9 O (1 at 2.41, 4 at 2.75 and 4 at 2.85 Å)", "Hf": "6 O (4 at 2.01, 1 at 2.08 and 1 at 2.09 Å) [HfO₆ octahedron]", "Ru": "6 O (2 at 1.99 and 4 at 2.01 Å) [RuO₆ octahedron]", "O1": "1 Ru at 1.99 Å and 5 Sr (1 at 2.41 and 4 at 2.86 Å)", "O2": "1 Ru at 1.99 Å, 1 Hf at 2.09 Å (Ru–O–Hf 180°) and 4 Sr at 2.85 Å", "O3": "1 Hf at 2.08 Å and 5 Sr (1 at 2.43 and 4 at 2.85 Å)", "O4": "2 Ru at 2.01 Å (178° apart) and 4 Sr (2 at 2.68 and 2 at 2.78 Å)", "O5": "2 Hf at 2.01 Å (178° apart) and 4 Sr (2 at 2.75 and 2 at 2.91 Å)"}, "shortest_distances_of_other_pairs_Å": {"Sr–Ru": 3.33, "Sr–Hf": 3.39, "Sr–Sr": 3.68}, "lowest_mixture_of_other_formulas": [{"formula": "Sr2RuO4", "space_group": "Cmce", "share_of_atoms": 0.583, "formation_energy_eV_per_atom": -2.356, "structure_is_by_analogy": true}, {"formula": "SrHfO3", "space_group": "Pnma", "share_of_atoms": 0.417, "formation_energy_eV_per_atom": -3.652, "structure_is_from": "the Materials Project"}], "energy_above_that_mixture_meV_per_atom": 44}, "structure": {"cell": {"a": 4.024, "c": 20.653}, "sites": [["Sr", "2a", 0, 0, 0], ["Sr", "2a", 0, 0, 0.1782], ["Sr", "2a", 0, 0, 0.3708], ["Hf", "2a", 0, 0, 0.7814], ["Ru", "2a", 0, 0, 0.5836], ["O", "2a", 0, 0, 0.4873], ["O", "2a", 0, 0, 0.6801], ["O", "2a", 0, 0, 0.8821], ["O", "4b", 0, 0.5, 0.0855], ["O", "4b", 0, 0.5, 0.28]], "relaxed_in": "r²SCAN", "before_relaxation": {"source": "a calculated one, made by putting other elements into a structure from the Materials Project or the Crystallography Open Database and relaxing it with the learned potential PET-OMat", "space_group": "I4mm", "cell": {"a": 4.051, "c": 20.807}, "sites": [["Sr", "2a", 0, 0, 0], ["Sr", "2a", 0, 0, 0.1792], ["Sr", "2a", 0, 0, 0.3713], ["Hf", "2a", 0, 0, 0.7819], ["Ru", "2a", 0, 0, 0.584], ["O", "2a", 0, 0, 0.4875], ["O", "2a", 0, 0, 0.6811], ["O", "2a", 0, 0, 0.8822], ["O", "4b", 0, 0.5, 0.0858], ["O", "4b", 0, 0.5, 0.2808]]}}, "notes_on_the_results": {"notes": ["Through its 9 O, Sr1 shares faces with 5 Sr and 4 Ru, edges with 4 Sr, and corners with 8 Sr and 1 Hf. Through its 12 O, Sr2 shares faces with 6 Sr, 4 Hf and 4 Ru, and corners with 12 Sr. Through its 9 O, Sr3 shares faces with 5 Sr and 4 Hf, edges with 4 Sr, and corners with 8 Sr and 1 Ru. Through its 6 O, Hf shares faces with 8 Sr, and corners with 1 Sr, 4 Hf (Hf–O–Hf 178°) and 1 Ru. Through its 6 O, Ru shares faces with 8 Sr, and corners with 1 Sr, 1 Hf and 4 Ru (Ru–O–Ru 178°).", "The magnetic order is undecided, since the lowest states are too close to rank with confidence."]}, "run_times": {"relaxation_and_ground_state": ["The learned potential PET-MAD, first guess at the structure, which DFT may not use (12 atoms): 16 s on 4 vCPUs (AMD EPYC).", "r²SCAN single point, 8 runs (12 atoms): from 14 s (243 k-points, light settings) to 25 s (243 k-points, spin-polarised, light settings) on 4 vCPUs (AMD EPYC), summing to 2.7 min.", "r²SCAN single point, 9 runs (spin-polarised): from 12 s (12 atoms, 8×8×8 k-mesh, light settings) to 2.6 min (48 atoms, 128 k-points, light settings) on 16 vCPUs (AMD EPYC), summing to 5.8 min.", "r²SCAN relaxation, 3 runs (12 atoms, spin-polarised): from 21 s (243 k-points, 7 steps) to 45 s (240 k-points, 8 steps) on 16 vCPUs (AMD EPYC), summing to 1.7 min.", "r²SCAN single point with band energies (12 atoms, 560 k-points, bands at 229 k-points, spin-polarised): 85 s on 16 vCPUs (AMD EPYC).", "r²SCAN single point with density of states (12 atoms, 147 k-points, 1,176-point k-mesh for the density of states, spin-polarised): 40 s on 16 vCPUs (AMD EPYC).", "r²SCAN+SOC single point with density of states (12 atoms, 147 k-points, 1,176-point k-mesh for the density of states): 4.0 min on 16 vCPUs (AMD EPYC).", "Together these used 3.8 vCPU-hours."]}}